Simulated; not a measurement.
{"material": "amorphous SiO₂/largely crystalline HfO₂ with an oxide layer of 75% Nb and 25% Ca", "family": "dipole layers between amorphous silica and largely crystalline hafnia", "design": {"dopant": "Ca", "codopant": "Nb", "share": 75}, "added_cations_1e14_per_cm2": {"Ca": 1.81, "Nb": 5.44}, "method": "Learned potentials made this structure. NEP89 quenched the two films, and PET-MAD relaxed them, and then, with every mass set to 25 u, melted the middle of the stack at 5000 K, held it at 3200 K for 4.5 ps, cooled it to 1400 K in 9 ps and then to 100 K, and relaxed it. r²SCAN at 500 eV (PAW, Γ point, dipole correction) then relaxed it for up to 12 steps, towards 0.12 eV/Å. Atoms tagged 0 stayed where the potentials put them, and those tagged 2 moved as one body. The undoped stacks' and crystalline oxides' values were calculated beforehand in the DFT code, with the same PAW files. A threshold shift is the vacuum step of a blank, which is the same stack with a layer of HfO₂, less this stack's.", "check_against_measurements": "This method missed its check: for six elements, differences between mean shifts were 0.32 V off, where 0.25 was allowed and predicting no change gives 0.44. That supports a large change's direction, and not its size. The other quantities are unchecked. No measured shift was compared for Ca. No measured shift was compared for Nb.", "limits": "There is no silicon channel, gate metal or fixed charge, and the layer was put at the interface by hand. The potentials have no explicit long-range electrostatics. PET-MAD's energies favour large dipoles more than r²SCAN's do, so it probably exaggerates differences between layers. The slab's free faces can set its gap. The melt's height is fixed by an assumed volume for each oxide, which the added thickness mostly repeats.", "note": "This is one small glass. Its step scatters from glass to glass by 0.6 to 1.2 V, depending on the layer, so only the mean of many is a prediction. A state's shares are as the DFT code divides it among the atoms, and another division would give other shares.", "zero_of_the_shifts": "The blank only adds HfO₂ to HfO₂, which should shift nothing, yet its vacuum step lies 0.26 ± 0.05 V from that of the stack with no layer, for an unknown cause. So the zero of these shifts is unsure by about that much, and those from the blank were mostly more negative than the measured ones.", "threshold_shift_of_all_cells_V": {"mean": -0.289, "standard_error": 0.073, "cells": 126, "mean_from_the_stack_with_no_layer": -0.029}, "r2SCAN": {"vacuum_step_hafnia_less_silica_eV": -0.948, "slab_gap_eV": 3.487, "highest_filled_state_shares": {"Si": 0.0, "O": 0.95, "Hf": 0.05, "Ca": 0.0, "Nb": 0.0}, "lowest_empty_state_shares": {"Si": 0.0, "O": 0.3, "Hf": 0.02, "Ca": 0.0, "Nb": 0.68}, "threshold_shift_V": -0.885, "largest_force_left_eV_per_angstrom": 0.094, "dopants": {"Ca": {"effective_coordination_number": 4.85, "oxygen_bond_angstrom": 2.308, "share_of_its_oxygens_on_Si": 0.1, "share_of_its_oxygens_on_Hf": 0.6}, "Nb": {"effective_coordination_number": 4.54, "oxygen_bond_angstrom": 1.91, "share_of_its_oxygens_on_Si": 0.17, "share_of_its_oxygens_on_Hf": 0.54}}, "Si_O_Si_bridges": 45, "oxygens_on_one_Si": 6, "O_O_bonds": 0}, "structure_from_the_learned_potentials": {"cell_angstrom": [10.5, 10.5, 30.0], "elements": "Si O O O O Si O Si O O O O O O O O Si O O O O Si Si O Si Si Si Si O O O O O O O O O Si O O O Si Si O O O Si O Si Si Si Si O O Si O O O O O O O Si Si O O Si Si O Si O O Hf O O O Hf O O Hf O Hf Hf Hf O O O Hf Hf Hf O O O O O O O O O O O Hf O Hf Hf O O O Hf Hf O Hf O Hf O O O O O Hf Hf O O O O O Hf O O O O Hf Hf O Hf O O O O O O O Hf Hf O O Ca Nb O O O O O Nb Ca O Nb O O Nb O O O O Nb O O O Nb", "tags": "1111100110011010000000000111011101111111110010011001101101101011000000012121111111212112121212121221222211211111112122222122211122122111222212221111111111111111111111111", "positions_angstrom": [[2.484, 9.656, 11.21], [3.541, 0.537, 18.774], [1.878, 10.408, 12.542], [2.445, 8.025, 11.356], [3.929, 10.234, 10.672], [8.188, 0.898, 7.04], [1.486, 5.811, 5.391], [1.312, 3.999, 12.525], [9.2, 3.035, 15.275], [5.612, 6.841, 7.388], [10.018, 4.666, 8.651], [8.332, 3.161, 10.448], [8.578, 4.578, 19.182], [2.063, 1.444, 8.011], [8.79, 9.064, 10.561], [3.98, 1.221, 6.063], [5.26, 0.381, 6.633], [0.76, 6.857, 7.707], [5.217, 0.581, 8.234], [10.128, 4.132, 6.144], [8.543, 2.496, 7.367], [6.962, 6.324, 8.186], [1.515, 7.2, 6.3], [6.756, 0.891, 6.228], [4.861, 9.972, 9.342], [2.479, 6.387, 11.237], [9.83, 2.525, 10.738], [0.315, 0.352, 12.828], [9.312, 0.175, 6.066], [2.486, 2.864, 12.331], [8.216, 5.386, 11.815], [4.022, 5.869, 11.375], [3.102, 7.544, 6.514], [8.048, 7.779, 12.818], [9.974, 1.318, 11.82], [4.327, 10.038, 16.348], [6.269, 9.451, 9.953], [0.243, 2.571, 14.998], [1.442, 10.214, 10.123], [10.419, 1.803, 9.399], [6.816, 5.415, 9.543], [3.738, 2.622, 13.369], [1.259, 4.335, 6.105], [4.125, 8.691, 8.649], [1.737, 5.872, 9.881], [7.865, 5.227, 7.321], [2.407, 1.551, 6.381], [7.477, 10.315, 12.409], [7.666, 6.243, 13.091], [0.943, 5.465, 8.528], [9.067, 4.085, 7.4], [7.742, 9.16, 9.336], [3.356, 1.943, 14.782], [0.387, 9.993, 7.93], [8.571, 9.135, 12.161], [8.584, 9.746, 20.86], [1.448, 0.438, 5.685], [9.972, 9.472, 12.888], [5.993, 4.035, 11.491], [7.754, 7.709, 8.619], [0.24, 3.718, 11.344], [8.077, 10.421, 8.385], [7.382, 4.476, 10.764], [5.049, 5.056, 12.354], [0.643, 8.482, 5.748], [5.111, 9.277, 6.309], [0.287, 9.986, 6.307], [4.492, 8.036, 7.192], [2.027, 2.975, 5.647], [0.948, 0.635, 8.932], [1.867, 4.512, 7.608], [0.817, 3.748, 14.046], [8.321, 9.82, 23.07], [6.042, 4.594, 18.843], [4.44, 9.813, 24.556], [8.573, 6.417, 20.947], [10.054, 1.144, 20.47], [4.888, 1.66, 12.727], [8.684, 7.863, 18.785], [2.06, 6.384, 19.235], [6.742, 8.168, 15.428], [4.749, 8.046, 20.471], [0.486, 1.059, 24.167], [2.88, 1.144, 16.568], [7.206, 1.071, 22.787], [7.714, 6.082, 17.112], [4.581, 6.933, 16.403], [5.738, 1.066, 24.181], [7.316, 6.246, 19.293], [3.078, 6.304, 23.076], [3.264, 9.85, 20.94], [1.631, 9.806, 24.594], [3.288, 8.14, 19.052], [4.44, 6.308, 24.558], [5.859, 6.296, 20.749], [1.633, 6.304, 24.595], [2.533, 8.296, 15.162], [6.886, 6.32, 24.609], [1.636, 2.805, 24.594], [3.328, 6.355, 20.953], [4.49, 4.564, 22.593], [0.488, 8.057, 24.172], [4.486, 1.061, 22.595], [0.488, 4.556, 24.17], [2.083, 3.022, 19.158], [6.197, 8.054, 18.945], [4.443, 2.816, 24.55], [3.397, 4.827, 18.975], [7.348, 2.828, 19.289], [9.923, 8.068, 20.416], [6.227, 1.05, 18.949], [4.735, 1.036, 20.399], [0.603, 6.41, 20.664], [10.023, 4.597, 20.508], [9.733, 1.071, 22.583], [3.314, 2.79, 20.77], [9.738, 8.065, 22.588], [4.491, 8.056, 22.598], [9.691, 9.82, 24.541], [5.737, 4.566, 24.183], [8.324, 6.32, 23.076], [9.928, 8.08, 15.953], [7.208, 8.068, 22.79], [6.886, 2.817, 24.603], [6.883, 9.817, 24.6], [5.811, 9.812, 20.737], [4.737, 4.591, 20.48], [5.818, 2.824, 20.688], [1.96, 1.056, 22.779], [9.692, 6.314, 24.549], [8.592, 2.752, 20.958], [8.322, 2.82, 23.072], [3.076, 9.807, 23.077], [0.63, 9.797, 20.658], [7.295, 9.837, 19.266], [0.889, 4.619, 18.922], [9.735, 4.568, 22.587], [1.964, 8.055, 22.786], [7.208, 4.573, 22.792], [1.96, 4.556, 22.781], [1.154, 1.126, 19.067], [9.694, 2.816, 24.543], [5.739, 8.063, 24.185], [3.076, 2.808, 23.072], [0.6, 2.877, 20.717], [4.29, 4.164, 13.483], [8.47, 1.174, 16.497], [7.834, 4.422, 15.93], [1.016, 2.164, 16.348], [6.728, 0.824, 14.945], [6.186, 4.218, 15.42], [3.348, 2.76, 17.538], [7.639, 3.061, 17.279], [1.286, 8.123, 16.529], [4.492, 4.71, 16.926], [0.207, 1.094, 14.257], [4.563, 8.463, 15.464], [4.95, 9.227, 13.657], [6.031, 6.121, 13.092], [2.081, 9.823, 19.311], [8.332, 5.703, 14.46], [1.849, 6.499, 17.117], [1.772, 9.898, 17.184], [0.835, 8.202, 18.753], [8.116, 7.961, 16.591], [8.754, 1.109, 18.937], [1.711, 5.574, 12.427], [7.82, 9.679, 17.246], [5.979, 0.278, 13.446]]}, "structure_after_r2SCAN": {"cell_angstrom": [10.5, 10.5, 30.0], "elements": "Si O O O O Si O Si O O O O O O O O Si O O O O Si Si O Si Si Si Si O O O O O O O O O Si O O O Si Si O O O Si O Si Si Si Si O O Si O O O O O O O Si Si O O Si Si O Si O O Hf O O O Hf O O Hf O Hf Hf Hf O O O Hf Hf Hf O O O O O O O O O O O Hf O Hf Hf O O O Hf Hf O Hf O Hf O O O O O Hf Hf O O O O O Hf O O O O Hf Hf O Hf O O O O O O O Hf Hf O O Ca Nb O O O O O Nb Ca O Nb O O Nb O O O O Nb O O O Nb", "tags": "1111100110011010000000000111011101111111110010011001101101101011000000012121111111212112121212121221222211211111112122222122211122122111222212221111111111111111111111111", "positions_angstrom": [[2.474, 9.71, 11.236], [3.212, 0.927, 18.843], [1.845, 10.492, 12.547], [2.422, 8.078, 11.37], [3.928, 10.258, 10.673], [8.188, 0.898, 7.04], [1.486, 5.811, 5.391], [1.232, 4.099, 12.536], [9.035, 3.214, 15.347], [5.612, 6.841, 7.388], [10.018, 4.666, 8.651], [8.331, 3.208, 10.446], [8.259, 4.952, 19.237], [2.063, 1.444, 8.011], [8.777, 9.127, 10.579], [3.98, 1.221, 6.063], [5.26, 0.381, 6.633], [0.76, 6.857, 7.707], [5.217, 0.581, 8.234], [10.128, 4.132, 6.144], [8.543, 2.496, 7.367], [6.962, 6.324, 8.186], [1.515, 7.2, 6.3], [6.756, 0.891, 6.228], [4.861, 9.972, 9.342], [2.458, 6.444, 11.226], [9.837, 2.582, 10.713], [0.291, 0.47, 12.862], [9.312, 0.175, 6.066], [2.403, 2.96, 12.426], [8.216, 5.456, 11.81], [4.001, 5.927, 11.328], [3.102, 7.544, 6.514], [8.032, 7.879, 12.816], [9.961, 1.403, 11.816], [4.155, 10.314, 16.481], [6.263, 9.437, 9.944], [0.065, 2.751, 15.01], [1.443, 10.231, 10.124], [10.423, 1.82, 9.39], [6.812, 5.433, 9.542], [3.687, 2.768, 13.427], [1.259, 4.335, 6.105], [4.125, 8.691, 8.649], [1.732, 5.9, 9.872], [7.865, 5.227, 7.321], [2.407, 1.551, 6.381], [7.404, 10.395, 12.422], [7.647, 6.346, 13.058], [0.943, 5.465, 8.528], [9.067, 4.085, 7.4], [7.742, 9.163, 9.341], [3.329, 2.191, 14.882], [0.387, 9.993, 7.93], [8.535, 9.25, 12.178], [8.226, 10.115, 20.906], [1.448, 0.438, 5.685], [9.923, 9.606, 12.923], [5.993, 4.094, 11.5], [7.754, 7.709, 8.619], [0.24, 3.793, 11.291], [8.077, 10.421, 8.385], [7.386, 4.522, 10.775], [5.041, 5.147, 12.316], [0.643, 8.482, 5.748], [5.111, 9.277, 6.309], [0.287, 9.986, 6.307], [4.492, 8.036, 7.192], [2.027, 2.975, 5.647], [0.948, 0.635, 8.932], [1.867, 4.512, 7.608], [0.623, 3.911, 14.018], [7.95, 10.215, 23.125], [5.722, 4.956, 18.895], [4.069, 10.208, 24.611], [8.218, 6.805, 21.002], [9.714, 1.523, 20.534], [4.783, 1.773, 12.74], [8.39, 8.164, 18.814], [1.731, 6.76, 19.302], [6.542, 8.465, 15.485], [4.42, 8.424, 20.533], [0.115, 1.453, 24.222], [2.727, 1.456, 16.666], [6.835, 1.466, 22.842], [7.491, 6.397, 17.135], [4.354, 7.233, 16.487], [5.366, 1.461, 24.236], [6.989, 6.613, 19.346], [2.707, 6.699, 23.131], [2.903, 10.252, 20.999], [1.26, 10.201, 24.649], [2.966, 8.524, 19.125], [4.069, 6.702, 24.613], [5.519, 6.666, 20.796], [1.262, 6.698, 24.65], [2.319, 8.654, 15.244], [6.514, 6.714, 24.663], [1.264, 3.2, 24.649], [2.985, 6.735, 21.006], [4.119, 4.958, 22.648], [0.117, 8.452, 24.226], [4.115, 1.456, 22.65], [0.116, 4.951, 24.225], [1.755, 3.394, 19.194], [5.889, 8.432, 19.029], [4.072, 3.21, 24.604], [3.07, 5.202, 19.021], [7.016, 3.213, 19.344], [9.575, 8.444, 20.473], [5.871, 1.452, 19.0], [4.389, 1.437, 20.467], [0.26, 6.798, 20.719], [9.692, 4.977, 20.569], [9.362, 1.465, 22.638], [2.967, 3.176, 20.819], [9.366, 8.46, 22.642], [4.119, 8.451, 22.653], [9.319, 10.215, 24.596], [5.366, 4.961, 24.238], [7.952, 6.714, 23.131], [9.678, 8.474, 16.005], [6.837, 8.463, 22.845], [6.515, 3.212, 24.658], [6.512, 10.212, 24.655], [5.451, 10.208, 20.792], [4.393, 4.97, 20.536], [5.484, 3.215, 20.754], [1.588, 1.451, 22.834], [9.321, 6.709, 24.604], [8.252, 3.14, 21.011], [7.95, 3.215, 23.127], [2.705, 10.202, 23.132], [0.278, 10.173, 20.736], [6.935, 10.247, 19.326], [0.563, 4.996, 18.98], [9.364, 4.963, 22.642], [1.593, 8.45, 22.841], [6.837, 4.968, 22.847], [1.589, 4.95, 22.836], [0.796, 1.488, 19.126], [9.323, 3.211, 24.598], [5.368, 8.458, 24.24], [2.705, 3.203, 23.127], [0.267, 3.258, 20.762], [4.27, 4.296, 13.457], [8.175, 1.484, 16.587], [7.652, 4.734, 15.985], [0.88, 2.417, 16.356], [6.595, 1.004, 14.927], [6.008, 4.603, 15.462], [3.083, 3.118, 17.617], [7.367, 3.389, 17.327], [1.033, 8.505, 16.585], [4.244, 5.016, 16.985], [0.155, 1.268, 14.261], [4.342, 8.765, 15.559], [4.77, 9.424, 13.726], [6.016, 6.241, 13.006], [1.729, 10.201, 19.387], [8.264, 5.832, 14.454], [1.559, 6.883, 17.194], [1.543, 10.252, 17.261], [0.511, 8.603, 18.813], [7.886, 8.3, 16.686], [8.406, 1.474, 19.01], [1.682, 5.658, 12.426], [7.519, 10.011, 17.344], [5.887, 0.397, 13.44]]}, "run_times": ["melt and quench of 2 cells with the learned potential PET-MAD, 64 runs (169 atoms): 3,051 to 6,367 s each on 4 vCPUs (AMD EPYC).", "r²SCAN relaxation, 128 runs (169 atoms): 98 to 828 s each on 16 vCPUs (AMD EPYC, Intel Xeon).", "HSE06 single point, 3 runs (169 atoms): 492 to 898 s each on 16 vCPUs (AMD EPYC, Intel Xeon)."]}